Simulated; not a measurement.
{"formula": "Pb4O2(SO4)(OH)2", "space_group": "P-1", "property": "refractive index and optical absorption", "method": {"name": "r²SCAN+rVV10 by independent particles, moved to HSE06's gap, without excitons, local fields, phonons or spin–orbit coupling", "program": "dft", "known_error": "In our tests on 54 crystals with direct gaps over 1.2 eV, it missed the refractive index measured below the gap by 3% on average, while Abbe numbers were about a quarter too high, and absorption near the edge was often only half the measured."}, "notes": ["Local fields would lower the index and the absorption most for light polarised perpendicular to its chains. If p, d or f levels of Pb form a band edge, spin–orbit coupling mixes them, which can brighten a weak or forbidden transition, though not one that parity forbids, and can shrink the spread between polarisations.", "The onsets share the error of HSE06's gap. In our tests on 150 semiconductors to which it gave 1 to 4 eV, HSE06 missed the measured gap by 0.3 eV on average, and was up to about 1 eV too narrow in ionic ones.", "Coordinates of k are in the reciprocal axes of the conventional cell.", "The remaining notes are on the crystal's structure and ground state.", "The gap in r²SCAN+rVV10 is typically 20 to 30% too narrow, by our tests."], "caution": "Some of these results are doubtful; see the notes after them.", "structure": {"cell": {"a": 6.315, "b": 7.399, "c": 10.263, "alpha": 74.94, "beta": 79.34, "gamma": 87.71}, "sites": [["Pb", "2i", 0.1775, 0.0034, 0.1804], ["Pb", "2i", 0.2305, 0.4896, 0.1768], ["Pb", "2i", 0.2297, 0.6136, 0.5327], ["Pb", "2i", 0.2476, 0.117, 0.5059], ["H", "2i", 0.1339, 0.7127, 0.8367], ["H", "2i", 0.4585, 0.8387, 0.788], ["S", "2i", 0.2956, 0.2329, 0.8258], ["O", "2i", 0.041, 0.7446, 0.7692], ["O", "2i", 0.113, 0.8986, 0.414], ["O", "2i", 0.125, 0.3051, 0.7414], ["O", "2i", 0.1399, 0.4171, 0.407], ["O", "2i", 0.2639, 0.3135, 0.9453], ["O", "2i", 0.2785, 0.0262, 0.8693], ["O", "2i", 0.3998, 0.2025, 0.2475], ["O", "2i", 0.4901, 0.7092, 0.2617]], "relaxed_in": "r²SCAN+rVV10", "starting_structure": "a calculated one from the Materials Project"}, "values": {"refractive_index_at_long_wavelengths": 2.03, "electronic_permittivity": 4.13, "refractive_index_at_589_nm": 2.09, "refractive_index_at_589_nm_by_polarisation": {"at 14° from c": 2.04, "nearly perpendicular to the bc plane": 2.11, "at 4° from b": 2.13}, "birefringence_at_long_wavelengths": 0.075, "birefringence_at_589_nm": 0.087, "abbe_number": 23, "onset_of_direct_absorption_at_1_per_μm_eV": 4.31, "onset_above_band_gap_eV": 0.61, "onset_of_direct_absorption_at_10_per_μm_eV": 4.69, "direct_absorption_at_589_nm_per_μm": 0, "efficiency_of_an_ideal_solar_cell_0.5_μm_thick_by_direct_absorption_percent": 0.0}, "measured": ["Measured: refractive index 2.1 (powder)."], "ground_state": {"method": "r²SCAN+rVV10", "program": "dft", "energy_above_hull_meV_per_atom": 0, "magnetic_order": "none"}, "notes_on_the_results": {"notes": ["Every transition is moved up by 0.65 eV, which makes the least direct gap 4.04 eV, as in HSE06. The band gap in HSE06 is 3.70 eV, and without phonons nothing is absorbed between the two.", "The transition across r²SCAN+rVV10's least direct gap, at a point near k = (0.12, 0.01, −0.11), is weak: its Kane energy 2|p|²/m is 0.22 eV, as a mean over polarisations. The first transition at that point whose mean Kane energy is 1 eV or more lies 0.96 eV higher.", "Some polarisation reaches 1 per μm at 4.06 eV, and at 4.49 eV all of them do, a spread of 0.43 eV. The first polarisation lies at 7° from a and the last nearly perpendicular to the ac plane, 87° apart.", "Up to 11 eV, the mean ε₂, smoothed, has a peak of 5.4 at 7.7 eV.", "Spin–orbit coupling, which is left out, narrows the least direct gap by 0.16 eV, and may move the onsets by as much."]}, "run_times": {"this_property": ["HSE06 single point with band energies (30 atoms, 18 k-points, bands at 5 k-points): 62 s on 16 vCPUs (AMD EPYC).", "r²SCAN+rVV10 single point with independent-particle optics, 2 runs (30 atoms, 48 k-points): 30 s (1 k-point for the optics, 49 empty bands) and 7.6 min (95 empty bands) on 16 vCPUs (AMD EPYC).", "Together these used 2.4 vCPU-hours."]}}